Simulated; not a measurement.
{"formula": "K2TlCuCl4", "space_group": "Cmcm", "property": "orbital make-up of the electronic states", "method": {"name": "r²SCAN+rVV10, with Löwdin's projections of the states", "program": "our DFT code", "known_error": "In our tests on 61 crystals, our DFT code and VASP agreed within 0.05 eV on a centre and 1 point on a share nine times in ten, but another choice of orbitals often changes a share by 10 to 60% of itself, and typically moves a centre by 0.1 eV, or by 0.3 for an early metal's d and 0.7 for a metal's p."}, "notes": ["Our DFT code projects the states on free atoms' orbitals, made orthogonal by Löwdin's method, and our own script averages over energy, so counts and shares are approximate.", "A shell's centre is the mean energy of the middle 80% of its filled states, over all its element's atoms, and its marks are the means around their 10% and 90% points. Its count includes its share of the bonds, so a formally empty shell has one too.", "Energies are from the valence-band top, and states are counted down to −12 eV, or −17 for K 3p, Tl 6s, Tl 6p and Cl 3p. A shell may have gaps between its marks, so its centre is a mean and needn't be a level. Weight in a distant band can pull a mark far out, and the centre too.", "The shares of the highest filled and the lowest empty state are means over any states that are degenerate with them. Those within 0.3 eV can differ, since a flatter band nearby can outweigh that state.", "These states are calculated without spin–orbit coupling, which would split Tl 6p.", "The remaining notes are on the crystal's structure and ground state.", "r²SCAN binds monovalent Cu in halides too weakly against divalent Cu and the metal, by 0.3 to 0.5 eV for each Cu atom in our tests against measurement. So it makes the real CuCl, CuBr and CuI unstable, and halides with less Cu too stable.", "r²SCAN+rVV10 puts Cu's and Ag's filled d levels too high, so such a compound's gap is typically 1 to 2 eV too narrow, and can close.", "With spin–orbit coupling a gap in r²SCAN+rVV10 is usually too narrow, so it needn't be nearer the real one than the gap without."], "caution": "Some of these results are doubtful; see the notes after them.", "structure": {"cell": {"a": 4.153, "b": 14.016, "c": 15.24}, "sites": [["K", "8f", 0, 0.3628, 0.0549], ["Tl", "4c", 0, 0.1014, 0.25], ["Cu", "4c", 0, 0.8269, 0.25], ["Cl", "4a", 0, 0, 0], ["Cl", "4c", 0, 0.4103, 0.25], ["Cl", "8f", 0, 0.2786, 0.6317]], "relaxed_in": "r²SCAN+rVV10", "starting_structure": "a calculated one from the Alexandria database"}, "values": {"filled_shells": {"K 3p": {"electrons_per_atom": 6.0, "centre_eV": -13.08, "lower_mark_eV": -13.2, "upper_mark_eV": -12.9}, "Tl 6s": {"electrons_per_atom": 1.9, "centre_eV": -4.74, "lower_mark_eV": -6.0, "upper_mark_eV": -2.5}, "Tl 6p": {"electrons_per_atom": 0.7, "centre_eV": null, "lower_mark_eV": null, "upper_mark_eV": -2.1}, "Cu 3d": {"electrons_per_atom": 9.9, "centre_eV": -0.54, "lower_mark_eV": -2.5, "upper_mark_eV": -0.1}, "Cl 3p": {"electrons_per_atom": 5.7, "centre_eV": -3.31, "lower_mark_eV": -4.8, "upper_mark_eV": -1.9}}, "shares_within_0.3_eV_of_the_valence_band_top_percent": {"Cu 3d": 81, "Cl 3p": 16, "the rest": 2}, "shares_within_0.3_eV_of_the_conduction_band_bottom_percent": {"Tl 6p": 50, "Cl 3p": 9, "Cu 3d": 1, "Tl 6s": 1, "the rest": 40}, "shares_of_the_highest_filled_state_percent": {"Cu 3d": 78, "Cl 3p": 20, "the rest": 2}, "shares_of_the_lowest_empty_state_percent": {"Tl 6p": 45, "Cl 3p": 9, "Cu 3d": 1, "the rest": 45}}, "ground_state": {"method": "r²SCAN+rVV10", "program": "our DFT code", "energy_above_hull_meV_per_atom": 48, "magnetic_order": "none"}, "notes_on_the_results": {"notes": ["Part of Tl 6p lies far down, among the s bands, which pull its lower mark down to −15.8 eV, and can pull its centre too, which comes out at −5.72 eV, so neither is given as a value.", "The highest energy at which K 3p holds most of the states is −12.76 eV, and the next band begins 1.40 eV above that.", "The rest of the states lies in shells that aren't named, such as most elements' outer s, or in no orbital, as between the atoms. At the conduction-band bottom it is so large that the named shells are a poor description. Most metals' empty p shells aren't projected on, so their neighbours' counts and shares take in part of that weight."]}, "run_times": {"this_property": ["Our DFT code, r²SCAN+rVV10 single point with density of states (16 atoms, 147 k-points, 784-point k-mesh for the density of states): 67 s on 16 vCPUs (Intel Xeon)."]}}